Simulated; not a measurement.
{"formula": "V5Mn", "space_group": "Cmmm", "property": "electric field gradients and quadrupole couplings", "method": {"name": "r²SCAN", "program": "dft", "known_error": "In our tests on 74 crystals, none a known magnet or with a U, 83 quadrupole couplings lay typically 10% from the measured ones, but small ones can be far off, and in four salts with nearly degenerate d orbitals Fe's Mössbauer splittings were mostly 1.6 to 3 times too large."}, "notes": ["The gradients are for atoms at rest. Vzz is the tensor's principal value of largest size. A coupling is the size of eQVzz/h, for the isotope's tabulated quadrupole moment Q (Stone, IAEA, INDC(NDS)-0833, 2021). A site's number counts its element's sites in the structure's order.", "The gradients are those of the magnetic state, whose order, uneven filling of the orbitals or slight distortion can give a site a gradient or an asymmetry that the structure's symmetry forbids. Where it makes a site's atoms differ, the largest is given. An NQR line leaves out the hyperfine field of that order, which would split it.", "The remaining notes are on the crystal's structure and ground state.", "r²SCAN can give a metal moments that are too large, or that the real one lacks, and can choose the wrong order."], "caution": "Some of these results are doubtful; see the notes after them.", "structure": {"cell": {"a": 4.211, "b": 12.559, "c": 2.96}, "sites": [["V", "2a", 0, 0, 0], ["V", "4i", 0, 0.3341, 0], ["V", "4j", 0, 0.169, 0.5], ["Mn", "2c", 0.5, 0, 0.5]], "relaxed_in": "r²SCAN", "starting_structure": "a calculated one from the Alexandria database"}, "values": {"sites": {"V1": {"Vzz_1e21_V_per_m2": 0.55, "asymmetry": 0.49, "Vzz_axis": "along c", "isotope": "51V", "quadrupole_coupling_size_MHz": 0.69, "highest_NQR_line_MHz": 0.144}, "V2": {"Vzz_1e21_V_per_m2": 0.8, "asymmetry": 0.26, "Vzz_axis": "along a", "isotope": "51V", "quadrupole_coupling_size_MHz": 1.01, "highest_NQR_line_MHz": 0.214}, "V3": {"Vzz_1e21_V_per_m2": -0.8, "asymmetry": 0.03, "Vzz_axis": "along c", "isotope": "51V", "quadrupole_coupling_size_MHz": 1.0, "highest_NQR_line_MHz": 0.214}, "Mn": {"Vzz_1e21_V_per_m2": 2.44, "asymmetry": 0.04, "isotope": "55Mn", "quadrupole_coupling_size_MHz": 19.5, "highest_NQR_line_MHz": 5.84}}}, "ground_state": {"method": "r²SCAN", "program": "dft", "energy_above_hull_meV_per_atom": 14, "magnetic_order": "antiferromagnetic"}, "notes_on_the_results": {"notes": ["At V1, a coarser mesh of k-points changes the gradient by 9%.", "At V2, a coarser mesh of k-points changes the gradient by 6%.", "By Löwdin's projections, V1's d orbitals hold 3.98 electrons, and dxy + dx²−y² − (dxz + dyz)/2 − dz² is +0.01, with z along the axis of Vzz; V2's d orbitals hold 4.03 electrons, and dxy + dx²−y² − (dxz + dyz)/2 − dz² is −0.01, with z along the axis of Vzz; V3's d orbitals hold 4.06 electrons, and dxy + dx²−y² − (dxz + dyz)/2 − dz² is −0.01, with z along the axis of Vzz. These counts move charge from anions to cations, so they compare only between sites with like neighbours, and to about 0.03 electron. A positive imbalance makes Vzz more positive, but uneven p orbitals, which aren't counted, often outweigh it.", "At Mn, a coarser mesh of k-points may change the gradient by up to a quarter, or by 0.04 × 10²¹ V/m² where it is small."]}, "run_times": {"this_property": ["r²SCAN single point with electric field gradients, 2 runs (12 atoms, spin-polarised): 42 s (576 k-points) and 58 s (1,224 k-points) on 16 vCPUs (AMD EPYC).", "r²SCAN single point (12 atoms, 528 k-points, spin-polarised): 40 s on 16 vCPUs (AMD EPYC).", "Together these used 37 vCPU-minutes."]}}